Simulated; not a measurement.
{"formula": "In2MoO4(TeO3)2", "space_group": "P2_1/c", "property": "point defect", "of": {"defect": "Te on In's site", "site": ["In", "4e", 0.1811, 0.7408, 0.1252]}, "method": {"name": "r²SCAN+rVV10 supercell at one k-point, searched from several starting structures in PBEsol, relaxed in VASP, given its energies by single points in our DFT code, corrected for its size, and set against HSE06's band edges", "program": "VASP 6.6.1 for the supercells' structures, with our DFT code for their energies, our DFT code for the band edges and the permittivity, and pydefect 0.10.1 for the correction", "known_error": "This sort of defect wasn't checked systematically, but donors' levels deeper than 0.1 eV were 0.4 eV from measured ones on average, and anion vacancies' 0.6 eV; formation energies were 0.5 eV off for Schottky and Frenkel pairs, nearly all in halides, and a like calculation of neutral oxygen vacancies was 0.8 eV off. All those tests but the oxygen vacancies' had VASP's energies for the supercells, and not our DFT code's. The cells weren't relaxed again in our DFT code, which would usually change the energies only slightly. A capture's relaxation and emission peak are more sensitive to that."}, "notes": ["Only the nearest neighbours are listed, so longer bonds may be left out. In such a compound of Mo, HSE06's gap may be too wide as well as too narrow, and the levels' depths err with it. The edges' error also passes into the formation energies of charged states, and of those with a shallow or localised carrier.", "The remaining notes are on the crystal's structure and ground state.", "In a wide-gap oxide of Ti, V, Nb, Ta, Mo or W, the gap in r²SCAN+rVV10 is typically 0 to 15% below the measured edge of absorption, by our tests."], "caution": "Some of these results are doubtful; see the notes after them.", "structure": {"cell": {"a": 11.97, "b": 5.342, "c": 16.881, "beta": 131.83}, "sites": [["In", "4e", 0.0312, 0.2079, 0.1863], ["In", "4e", 0.1811, 0.7408, 0.1252], ["Mo", "4e", 0.3304, 0.7303, 0.3924], ["Te", "4e", 0.1879, 0.1945, 0.4657], ["Te", "4e", 0.3923, 0.2346, 0.7649], ["O", "4e", 0.0163, 0.1044, 0.9153], ["O", "4e", 0.0824, 0.0486, 0.3256], ["O", "4e", 0.1023, 0.5926, 0.9791], ["O", "4e", 0.189, 0.5306, 0.3732], ["O", "4e", 0.2067, 0.0759, 0.7186], ["O", "4e", 0.2549, 0.5686, 0.779], ["O", "4e", 0.2757, 0.0848, 0.134], ["O", "4e", 0.393, 0.5825, 0.9989], ["O", "4e", 0.3973, 0.5571, 0.2021], ["O", "4e", 0.48, 0.5783, 0.418]], "relaxed_in": "r²SCAN+rVV10", "starting_structure": "a measured one from the Crystallography Open Database"}, "values": {"host_band_gap_eV": 3.92, "stable_charges": [3, 1], "further_charges_may_be_stable": true, "transition_levels": [{"charges": "+3/+1", "above_valence_band_eV": 1.44, "below_conduction_band_eV": 2.48}], "formation_energy_with_fermi_level_at_valence_band_top_eV": {"+3": -4.17, "+2": -2.29, "+1": -1.29}, "formation_energy_with_fermi_level_in_mid_gap_eV": 0.67, "growth_for_these_energies": {"favours_the_defect": "most", "chemical_potentials_from_elements_at_0_K_eV": {"Te": 0.0, "In": -2.44}, "in_equilibrium_with": ["elemental Te", "solid In₂(TeO₃)₃ from the Materials Project", "solid Mo₅O₁₃(TeO₃)"]}, "opposite_growth": {"chemical_potentials_from_elements_at_0_K_eV": {"Te": -0.34, "In": -2.31}, "in_equilibrium_with": ["solid In₆TeO₁₂ from the Materials Project", "solid In₂TeO₆ from the Materials Project", "solid In₂Mo₃O₁₂ from the Materials Project"], "adds_to_formation_energy_eV": 0.47}, "capture_of_a_carrier": {"charge_before": 3, "captures": "electron", "zero_phonon_line_eV": 2.03, "relaxation_energy_eV": null, "mean_phonon_energy_meV": null, "huang_rhys_factor": null, "classical_barrier_to_nonradiative_capture_eV": null, "emission_peak_if_radiative_eV": null, "emission_width_at_300_K_eV": null}}, "ground_state": {"method": "r²SCAN+rVV10", "program": "our DFT code", "energy_above_hull_meV_per_atom": 0, "magnetic_order": "none"}, "notes_on_the_results": {"notes": ["Charges from +3 to +1 were calculated, in a supercell of 120 atoms whose images lie 10.7 Å apart. There, at one mean-value k-point, away from Γ, VASP relaxed ten defect structures with PBEsol, and then, with r²SCAN+rVV10, the best at each charge that the defect held. A relaxation stops, often at its first step in the second functional, once it is predicted to gain under 4 meV more in the first or 8 meV in the second, and that gain is counted. One that runs out of steps may have up to 50 meV left. The size correction (after Kumagai and Oba) uses a static permittivity of 11.9 to 19.5 by axis. Of two sites it is on the one that is lowest at a charge of +3, by 0.91 eV in PBEsol. Its other charges were started only there, and on another site its levels may differ.", "Aligned by the mean electrostatic potential, HSE06's valence-band top lies 0.54 eV below r²SCAN+rVV10's, and its conduction-band bottom 0.32 eV above r²SCAN+rVV10's, whose gap is 3.06 eV with the supercell's settings. These values leave out spin–orbit coupling, which hardly changes the ground state's gap. Unless it is said below, a deep level stays put while those edges move, so its depth changes by that edge's shift.", "The formation energies and levels are from single points in our DFT code with r²SCAN+rVV10, at the same k-point, on the structures that VASP relaxed: the perfect cell's and the defect's at charges of +3, +2 and +1. The elements' energies are our DFT code's too, as the chemical potentials are. The structures, the spins, the orbitals that decide which states count, the band masses and the relaxation that follows a capture are VASP's. So are r²SCAN's own gap and band edges above, and the energy by which the perfect crystal traps a carrier, which therefore compares only roughly with the energies here.", "The level (+3/+1) takes more than one electron at once (negative U), and there the charge +2 lies 0.44 eV higher. It isn't known whether the defect can turn negative.", "At a charge of +3, it has 6 O at 1.89 to 2.03 Å, where In had 6 O at 2.11 to 2.34 Å. At a charge of +1, it has 6 O at 2.02 to 2.40 Å, where In had 6 O at 2.11 to 2.34 Å.", "At a charge of +3 the defect can capture an electron from the conduction-band bottom, which frees 2.03 eV. The energy that the atoms then give to phonons is uncertain, since before they move the captured carrier may lie partly in a band, so it isn't given, and nor is what follows from it. Any error in HSE06's gap passes into these energies. This capture is at the level (+3/+2), 1.89 eV above the valence-band top and 2.03 eV below the conduction-band bottom. That isn't among the levels above, since the state at a charge of +2 misses being stable by 0.44 eV where it comes nearest. In that state, with one unpaired electron and 76% of the atoms' spin on one Te and four O, it has 6 O at 2.01 to 2.20 Å, where In had 6 O at 2.11 to 2.34 Å. The electron is taken from its band's edge, though by this method it first traps itself in this crystal, by 0.64 eV, which would lower the zero-phonon line by as much.", "These further numbers aren't settled. With a calculated band mass of 1.2 free-electron masses, a hydrogen-like model would bind the electron at a charge of 0 by roughly 0.065 eV.", "No charge more negative than +1 was calculated. The defect may rearrange again to take more carriers, so which of those are stable isn't known.", "These numbers aren't settled, and are only for information. With the Fermi level at the valence-band top, the formation energy came out at 2.56 eV or less at a charge of 0. A bound isn't a run's energy, but that of the next charge with a weakly bound carrier added.", "O₂ is taken as no richer than at 1000 K and 1 bar, and all else is at 0 K. With the Fermi level less than 1.39 eV above the valence-band top its energy is below zero, so it would form until it had pushed the Fermi level back."]}, "run_times": {"this_property": ["Our DFT code, r²SCAN single point, 2 runs (60 atoms): 42 s (60 k-points) and 2.1 min (12 k-points) on 16 vCPUs (Intel Xeon).", "Our DFT code, r²SCAN single point with band energies, 4 runs (60 atoms): from 67 s (12 k-points, bands at 37 k-points) to 91 s (12 k-points, bands at 20 k-points) on 16 vCPUs (Intel Xeon), summing to 5.1 min.", "Our DFT code, HSE06 single point with band energies (60 atoms, 8 k-points, bands at 1 k-point): 3.9 min on 32 vCPUs (Intel Xeon).", "Our DFT code, r²SCAN DFPT Γ-point phonons, permittivity and Born charges with their ground state (60 atoms, 12 k-points, 144-point k-mesh for the field's response in a reduced basis): 2.1 h on 32 vCPUs (Intel Xeon).", "pydefect, finite-size charge corrections, 15 runs: 2 to 3 s each on 4 vCPUs (Intel Xeon), summing to 35 s.", "Our DFT code, r²SCAN+rVV10 single point, 4 runs (120 atoms, 1 k-point): from 4.1 min to 23 min (spin-polarised, charged cell) on 4 vCPUs (Intel Xeon), summing to 49 min.", "Our DFT code, r²SCAN+rVV10 single point with band energies (60 atoms, 30 k-points, bands at 4 k-points): 7.0 min on 4 vCPUs (Intel Xeon).", "Its runs, timed or not, include those on the perfect crystal, and any on an element, but not those behind its hull of competing phases."]}}